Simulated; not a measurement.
{"formula": "CsHgI3", "space_group": "C2/m", "property": "orbital make-up of the electronic states", "method": {"name": "r²SCAN+rVV10, with Löwdin's projections of the states", "program": "our DFT code", "known_error": "In our tests on 61 crystals, our DFT code and VASP agreed within 0.05 eV on a centre and 1 point on a share nine times in ten, but another choice of orbitals often changes a share by 10 to 60% of itself, and typically moves a centre by 0.1 eV, or by 0.3 for an early metal's d and 0.7 for a metal's p."}, "notes": ["Our DFT code projects the states on free atoms' orbitals, made orthogonal by Löwdin's method, and our own script averages over energy, so counts and shares are approximate.", "A shell's centre is the mean energy of the middle 80% of its filled states, over all its element's atoms, and its marks are the means around their 10% and 90% points. Its count includes its share of the bonds, so a formally empty shell has one too.", "Energies are from the valence-band top, and states are counted down to −17 eV. A shell may have gaps between its marks, so its centre is a mean and needn't be a level. Weight in a distant band can pull a mark far out, and the centre too.", "The shares of the highest filled and the lowest empty state are means over any states that are degenerate with them. Those within 0.3 eV can differ, since a flatter band nearby can outweigh that state.", "The empty d shell of Cs isn't projected on, so the other atoms' shares take in part of that weight.", "These states are calculated without spin–orbit coupling, which would split Cs 5p, Hg 5d and I 5p.", "The remaining notes are on the crystal's structure and ground state.", "The gap of a halide in r²SCAN+rVV10 is typically 25 to 35% too narrow, by our tests.", "With spin–orbit coupling a gap in r²SCAN+rVV10 is usually too narrow, so it needn't be nearer the real one than the gap without."], "caution": "Some of these results are doubtful; see the notes after them.", "values": {"filled_shells": {"Cs 5p": {"electrons_per_atom": 6.0, "centre_eV": -7.54, "lower_mark_eV": -7.6, "upper_mark_eV": -7.5}, "Hg 5d": {"electrons_per_atom": 10.0, "centre_eV": -6.14, "lower_mark_eV": -6.3, "upper_mark_eV": -5.4}, "I 5p": {"electrons_per_atom": 5.5, "centre_eV": -1.24, "lower_mark_eV": -3.3, "upper_mark_eV": -0.4}}, "shares_within_0.3_eV_of_the_valence_band_top_percent": {"I 5p": 96, "Hg 5d": 3, "the rest": 1}, "shares_within_0.3_eV_of_the_conduction_band_bottom_percent": {"I 5p": 42, "the rest": 58}, "shares_of_the_highest_filled_state_percent": {"I 5p": 96, "Hg 5d": 3, "the rest": 1}, "shares_of_the_lowest_empty_state_percent": {"I 5p": 34, "the rest": 66}}, "structure": {"cell": {"a": 13.384, "b": 11.314, "c": 5.955, "beta": 89.25}, "sites": [["Cs", "4i", 0.1935, 0, 0.7689], ["Hg", "4g", 0, 0.3249, 0], ["I", "4i", 0.3881, 0, 0.2566], ["I", "8j", 0.1332, 0.2081, 0.2684]], "relaxed_in": "r²SCAN+rVV10", "starting_structure": "a calculated one from the Alexandria database"}, "ground_state": {"method": "r²SCAN+rVV10", "program": "our DFT code", "energy_above_hull_meV_per_atom": 8, "magnetic_order": "none"}, "notes_on_the_results": {"notes": ["The highest energy at which Cs 5p holds most of the states is −7.44 eV, and the next band begins 1.10 eV above that.", "The rest of the states lies in shells that aren't named, such as most elements' outer s, or in no orbital, as between the atoms. At the conduction-band bottom it is so large that the named shells are a poor description. Most metals' empty p shells aren't projected on, so their neighbours' counts and shares take in part of that weight."]}, "run_times": {"this_property": ["Our DFT code, r²SCAN+rVV10 single point with density of states (10 atoms, 45 k-points, 490-point k-mesh for the density of states): 28 s on 16 vCPUs (AMD EPYC)."]}}